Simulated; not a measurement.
{"formula": "C13H10NO2P", "space_group": "C2", "property": "effective masses", "method": {"name": "r²SCAN+rVV10 without spin–orbit coupling or phonons, as the bare bands' conductivity masses, averaged over each edge's carriers at 300 K", "program": "The DFT code and BoltzTraP2 26.3.1"}, "notes": ["A carrier's mass is the harmonic mean over directions.", "The distance to the next band is the least at one k-point, among the states within 0.1 eV of the edge.", "Values are capped at 50 mₑ. A heavier mass is only rough, and the interpolation's noise can make it far too light.", "Coordinates of k are in the reciprocal axes of the conventional cell.", "The remaining notes are on the crystal's structure and ground state.", "In a crystal of molecules, the gap in r²SCAN+rVV10 was typically 35 to 45% narrower than by G₀W₀ in our tests."], "values": {"electron_mass_mₑ": 8.8, "electron_masses_by_direction_mₑ": {"along b": 3.2, "at 19° from [10−1]": 41, "at 17° from [101]": "over 50"}, "electron_density_of_states_mass_mₑ": 10, "effective_density_of_conduction_states_at_300_K_per_cm3": 8.4e+20, "conduction_bottom_at": "zone-boundary point k = (0.5, 0.5, 0)", "distance_to_the_next_conduction_band_eV": 0.35, "hole_mass_mₑ": 8.6, "hole_masses_by_direction_mₑ": {"at 6° from [10−1]": 4.2, "at 30° from [101]": 12, "along b": 30}, "hole_density_of_states_mass_mₑ": 11, "effective_density_of_valence_states_at_300_K_per_cm3": 8.7e+20, "valence_top_at": "zone-boundary point k = (0.5, 0.5, −0.5)", "distance_to_the_next_valence_band_eV": 0.01}, "structure": {"cell": {"a": 16.283, "b": 8.394, "c": 8.261, "beta": 96.28}, "sites": [["C", "4c", 0.0054, 0, 0.2801], ["C", "4c", 0.0378, 0.2761, 0.7363], ["C", "4c", 0.0563, 0.1145, 0.7526], ["C", "4c", 0.0435, 0.3198, 0.3099], ["C", "4c", 0.0742, 0.4852, 0.3387], ["C", "4c", 0.0872, 0.0442, 0.3254], ["C", "4c", 0.1056, 0.205, 0.3383], ["C", "4c", 0.1216, 0.7049, 0.9136], ["C", "4c", 0.1586, 0.7591, 0.063], ["C", "4c", 0.1622, 0.7197, 0.7746], ["C", "4c", 0.2222, 0.3424, 0.0621], ["C", "4c", 0.2367, 0.8285, 0.0753], ["C", "4c", 0.2407, 0.7885, 0.787], ["H", "4c", 0.01, 0.8747, 0.7275], ["H", "4c", 0.0853, 0.3668, 0.7567], ["H", "4c", 0.0605, 0.6523, 0.9028], ["H", "4c", 0.1194, 0.077, 0.7885], ["H", "4c", 0.1345, 0.9542, 0.3524], ["H", "4c", 0.1262, 0.7471, 0.1701], ["H", "4c", 0.1323, 0.6802, 0.6577], ["H", "4c", 0.1612, 0.3959, 0.0527], ["H", "4c", 0.1901, 0.5885, 0.4064], ["H", "4c", 0.2352, 0.3699, 0.8073], ["P", "4c", 0.203, 0.3023, 0.3871], ["O", "4c", 0.0326, 0.6061, 0.3252], ["O", "4c", 0.2459, 0.7598, 0.4583], ["N", "4c", 0.1584, 0.4829, 0.3835]], "relaxed_in": "r²SCAN+rVV10", "starting_structure": "a measured one from the Crystallography Open Database"}, "ground_state": {"method": "r²SCAN+rVV10", "program": "dft", "energy_above_hull_meV_per_atom": 202, "magnetic_order": "none"}, "notes_on_the_results": {"notes": ["Electrons, whose edge lies at the zone-boundary point k = (0.5, 0.5, 0): 3.21 mₑ along b, 41.2 at 19° from [10−1] and 250 at 17° from [101], with a harmonic mean of 8.83. Their density-of-states mass, with all bands and valleys, is 10.4 mₑ. At the edge's own wavevector, the next band lies 0.44 eV higher. Among the states within 0.1 eV of the edge, that vertical distance falls to about 0.35 eV."], "on_the_method": {"known_error": "We have no test on crystals of molecules or on bands as narrow as its electrons' and holes', whose masses depend strongly on the functional, and whose real carriers often hop as small polarons."}}, "run_times": {"this_property": ["r²SCAN+rVV10 single point with band energies, 6 runs (54 atoms, 24 k-points): from 11 s (bands at 1 k-point) to 2.4 min (bands at 320 k-points) on 16 vCPUs (AMD EPYC), summing to 7.6 min.", "BoltzTraP2, band interpolation and Boltzmann transport (54 atoms, 9 bands, 473 irreducible k-points): 5 s on 4 vCPUs (AMD EPYC).", "Together these used 2.0 vCPU-hours."]}}